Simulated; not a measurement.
{"formula": "Ba3LaAl2O8", "space_group": "P2/c", "property": "relaxed structure and formation energy", "method": {"name": "r²SCAN", "program": "dft", "known_error": "On oxides and halides in our tests, it missed measured formation enthalpies by 0.07 eV per atom and volumes by 1% on average. Its competing phases and elements may have used any of our builds. Put on one zero, their energies agreed within 0.13 meV per atom in nine of ten, but about one magnetic run in fifty ended in another state."}, "notes": ["A learned potential took the relaxation's first steps, and DFT finished it. No distortion of lower symmetry was looked for, except any that an order of spins or orbitals brings, so the crystal may be unstable against one.", "The hull is built from a list of measured and predicted phases of these elements, in the same method. Most of those were relaxed by a learned potential and then loosely by DFT, which in a few left the potential's cell as it was.", "A label such as Ba1 counts that element's sites, in the structure's order.", "The formation energy is relative to bcc Ba, double hcp La, fcc Al and O₂ molecules.", "Our list of phases has no other structure of this formula, so none was compared.", "Its gap is called direct or indirect in the zone of the magnetic cell, which is twice as large as the crystal's primitive cell and folds its bands.", "Where the moments lie on non-metals, the gap in r²SCAN can be far narrower than a hybrid functional's.", "r²SCAN can choose the wrong magnetic order, or give one to a crystal that really has none."], "caution": "Some of these results are doubtful; see the notes after them.", "values": {"formation_energy_eV_per_atom": -3.084, "energy_above_hull_meV_per_atom": 87, "cohesive_energy_eV_per_atom": 5.94, "band_gap_eV": 1.42, "gap_is_direct": false, "least_direct_gap_eV": 1.46, "density_g_per_cm3": 5.19, "volume_Å3_per_atom": 16.74, "magnetic_order": "antiferromagnetic", "kind_of_order_is_decided_in_this_method": false, "net_moment_μB_per_formula_unit": 0.0, "dimensions_of_bonding": 3, "is_polar": false, "nearest_neighbours_Å": {"Al–O": 1.76, "La–O": 2.36, "Ba–O": 2.53}, "neighbours": {"Ba1": "10 O (8 at 2.74 to 3.10 and 2 at 3.63 Å) and 2 Al at 3.62 Å [2 more O at 4.05 Å]", "Ba2": "9 O at 2.53 to 3.26 Å [1 more O at 3.69 Å]", "La": "6 O (2 at 2.36, 2 at 2.38 and 2 at 2.43 Å) [LaO₆ octahedron, angles 83 to 103°]", "Al": "4 O (2 at 1.76 and 2 at 1.77 Å) [AlO₄ tetrahedron, angles 107 to 115°]", "O1": "1 Al at 1.77 Å and 3 Ba (1 at 2.53, 1 at 2.80 and 1 at 3.63 Å)", "O2": "1 Al at 1.76 Å, 1 La at 2.43 Å and 3 Ba (1 at 2.74, 1 at 3.00 and 1 at 3.05 Å)", "O3 and O4": "1 Al at 1.76 to 1.77 Å, 1 La at 2.36 to 2.38 Å and 4 Ba at 2.78 to 3.26 Å"}, "shortest_distances_of_other_pairs_Å": {"Ba–Al": 3.41, "Ba–La": 3.66, "La–Al": 3.95}, "lowest_mixture_of_other_formulas": [{"formula": "Ba6La2Al4O15", "space_group": "P2/c", "share_of_atoms": 0.579, "formation_energy_eV_per_atom": -3.268, "structure_is_by_analogy": true}, {"formula": "BaLaAlO4", "space_group": "P2_12_12_1", "share_of_atoms": 0.2, "formation_energy_eV_per_atom": -3.413, "structure_is_from": "the Materials Project"}, {"formula": "Ba3Al4O9", "space_group": "P-1", "share_of_atoms": 0.114, "formation_energy_eV_per_atom": -3.273, "structure_is_by_analogy": true}, {"formula": "BaO2", "space_group": "I4/mmm", "share_of_atoms": 0.107, "formation_energy_eV_per_atom": -2.087, "structure_is_from": "the Materials Project"}], "energy_above_that_mixture_meV_per_atom": 87}, "structure": {"cell": {"a": 7.529, "b": 5.969, "c": 10.463, "beta": 94.73}, "sites": [["Ba", "2e", 0, 0.2185, 0.25], ["Ba", "4g", 0.3236, 0.2483, 0.5797], ["La", "2f", 0.5, 0.2524, 0.25], ["Al", "4g", 0.2222, 0.2515, 0.9131], ["O", "4g", 0.0057, 0.2067, 0.6369], ["O", "4g", 0.2583, 0.2564, 0.0817], ["O", "4g", 0.3119, 0.4995, 0.3556], ["O", "4g", 0.3447, 0.0251, 0.8565]], "relaxed_in": "r²SCAN", "before_relaxation": {"source": "a calculated one from the Alexandria database", "space_group": "P-3m1", "cell": {"a": 6.059, "c": 7.711}, "sites": [["Ba", "1a", 0, 0, 0], ["Ba", "2d", "1/3", "2/3", 0.3285], ["La", "1b", 0, 0, 0.5], ["Al", "2d", "1/3", "2/3", 0.7793], ["O", "2d", "1/3", "2/3", 0.0071], ["O", "6i", 0.1758, 0.8242, 0.6941]]}}, "notes_on_the_results": {"notes": ["The crystal's relaxation began in space group P-3m1 with 14 atoms in the primitive cell, and didn't keep that symmetry.", "Through its 10 O, Ba1 shares faces with 4 Ba and 2 La, edges with 4 Ba and 4 Al, and corners with 4 Ba and 2 Al. Through its 9 O, Ba2 shares faces with 3 Ba and 2 La, edges with 3 Ba, 1 La and 4 Al, and corners with 8 Ba and 1 Al. Through its 6 O, La shares faces with 6 Ba, edges with 2 Ba, and corners with 6 Al. Through its 4 O, Al shares edges with 6 Ba, and corners with 2 Ba and 3 La.", "The magnetic order is undecided, since the lowest states are too close to rank with confidence.", "The gap depends on the order: in r²SCAN and on the same k-points, another state, with a net moment of 1.0 μB per formula unit, has a gap that is 0.11 eV narrower."]}, "run_times": {"relaxation_and_ground_state": ["The learned potential PET-MAD, first guess at the structure, which DFT may not use (14 atoms): 18 s on 4 vCPUs (AMD EPYC).", "r²SCAN single point, 4 runs (14 atoms): from 10 s (144 k-points, light settings) to 40 s (144 k-points, spin-polarised, light settings) on 4 vCPUs (AMD EPYC), summing to 76 s.", "r²SCAN single point, 17 runs (spin-polarised): from 7 s (14 atoms, 288 k-points, light settings) to 67 s (56 atoms, 72 k-points) on 16 vCPUs (AMD EPYC), summing to 8.1 min.", "r²SCAN relaxation, 4 runs (spin-polarised): from 12 s (14 atoms, 240 k-points, 6 steps) to 2.1 min (56 atoms, 54 k-points, 11 steps) on 16 vCPUs (AMD EPYC), summing to 4.0 min.", "r²SCAN single point, 2 runs (56 atoms, 72 k-points, spin-polarised, light settings): 8.4 to 10 min each on 16 vCPUs (AMD EPYC).", "r²SCAN single point with band energies, 3 runs (56 atoms, 72 k-points, spin-polarised): from 77 s (bands at 15 k-points) to 2.3 min (bands at 43 k-points) on 16 vCPUs (AMD EPYC), summing to 5.4 min.", "Together these used 9.7 vCPU-hours."]}}